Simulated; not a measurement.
{"material": "amorphous SiO₂/largely crystalline HfO₂ with an oxide layer of 75% Y and 25% Sr", "family": "dipole layers between amorphous silica and largely crystalline hafnia", "design": {"dopant": "Sr", "codopant": "Y", "share": 75}, "added_cations_1e14_per_cm2": {"Sr": 1.81, "Y": 5.44}, "method": "Learned potentials made this structure. NEP89 quenched the two films, and PET-MAD relaxed them, and then, with every mass set to 25 u, melted the middle of the stack at 5000 K, held it at 3200 K for 4.5 ps, cooled it to 1400 K in 9 ps and then to 100 K, and relaxed it. r²SCAN at 500 eV (PAW, Γ point, dipole correction) then relaxed it for up to 12 steps, towards 0.12 eV/Å. Atoms tagged 0 stayed where the potentials put them, and those tagged 2 moved as one body. The undoped stacks' and crystalline oxides' values were calculated beforehand in the DFT code, with the same PAW files. A threshold shift is the vacuum step of a blank, which is the same stack with a layer of HfO₂, less this stack's.", "check_against_measurements": "This method missed its check: for six elements, differences between mean shifts were 0.32 V off, where 0.25 was allowed and predicting no change gives 0.44. That supports a large change's direction, and not its size. The other quantities are unchecked. Measured with Sr alone, in other stacks: the most negative of five caps of unknown dose (Kirsch et al., Applied Physics Letters, 2008), whose shifts were 0.25 to 0.6 V in size (Sivasubramani et al., VLSI Symposium 2007). Measured with Y alone, in other stacks: −0.14 V for 0.1 nm of its oxide, and −0.22 V for 0.7 nm (Zheng et al., IEEE Transactions on Electron Devices, 2022).", "limits": "There is no silicon channel, gate metal or fixed charge, and the layer was put at the interface by hand. The potentials have no explicit long-range electrostatics. PET-MAD's energies favour large dipoles more than r²SCAN's do, so it probably exaggerates differences between layers. The slab's free faces can set its gap. The melt's height is fixed by an assumed volume for each oxide, which the added thickness mostly repeats.", "note": "This is one small glass. Its step scatters from glass to glass by 0.6 to 1.2 V, depending on the layer, so only the mean of many is a prediction. A state's shares are as the DFT code divides it among the atoms, and another division would give other shares.", "zero_of_the_shifts": "The blank only adds HfO₂ to HfO₂, which should shift nothing, yet its vacuum step lies 0.26 ± 0.05 V from that of the stack with no layer, for an unknown cause. So the zero of these shifts is unsure by about that much, and those from the blank were mostly more negative than the measured ones.", "threshold_shift_of_all_cells_V": {"mean": -0.587, "standard_error": 0.08, "cells": 128, "mean_from_the_stack_with_no_layer": -0.322}, "r2SCAN": {"vacuum_step_hafnia_less_silica_eV": -0.702, "slab_gap_eV": 4.025, "highest_filled_state_shares": {"O": 0.94, "Si": 0.0, "Hf": 0.06, "Sr": 0.0, "Y": 0.0}, "lowest_empty_state_shares": {"O": 0.4, "Si": 0.0, "Hf": 0.59, "Sr": 0.0, "Y": 0.01}, "threshold_shift_V": -1.128, "largest_force_left_eV_per_angstrom": 0.073, "dopants": {"Sr": {"effective_coordination_number": 5.05, "oxygen_bond_angstrom": 2.523, "share_of_its_oxygens_on_Si": 0.64, "share_of_its_oxygens_on_Hf": 0.45}, "Y": {"effective_coordination_number": 5.63, "oxygen_bond_angstrom": 2.305, "share_of_its_oxygens_on_Si": 0.61, "share_of_its_oxygens_on_Hf": 0.46}}, "Si_O_Si_bridges": 42, "oxygens_on_one_Si": 13, "O_O_bonds": 0}, "structure_from_the_learned_potentials": {"cell_angstrom": [10.5, 10.5, 29.0], "elements": "O O Si O O Si O O O O Si Si O Si O O Si Si Si O Si O O O Si Si O O O O Si Si O O O O Si O O O O O Si O Si Si O Si O O O O Si O O O O O O O O Si O Si Si Si O O Si O O O O O Hf O O O O O O Hf Hf Hf Hf O Hf Hf O O O O O O O Hf O Hf O O O O O O Hf O Hf Hf O O Hf O Hf O O O O O Hf Hf Hf O O Hf O O O Hf O O O Hf Hf O O Hf O O O O Hf Hf O O Sr O O O O O Y Y Y Sr O O Y O Y O O Y O", "tags": "1001110011011110011100101001010001101000000101000011000101100111111101012112212121111221111122222121122112221122212211111111222211122122121122221111111111111111111", "positions_angstrom": [[0.072, 2.699, 11.261], [4.109, 6.675, 7.326], [1.584, 4.051, 7.849], [8.209, 7.674, 11.602], [6.594, 5.526, 11.16], [2.422, 5.708, 10.465], [2.352, 7.379, 5.573], [8.678, 5.124, 7.466], [3.37, 1.715, 10.274], [8.728, 3.439, 9.571], [1.629, 8.667, 6.294], [7.103, 2.603, 13.334], [2.138, 7.246, 10.051], [1.528, 8.621, 9.495], [0.465, 4.556, 13.914], [1.655, 8.47, 7.92], [7.398, 9.168, 8.382], [1.441, 5.769, 13.535], [8.243, 9.29, 11.316], [1.132, 0.641, 13.223], [3.836, 0.393, 6.151], [2.869, 3.189, 7.381], [0.096, 6.615, 16.116], [0.127, 3.354, 7.685], [10.335, 7.834, 15.088], [7.943, 5.652, 6.102], [7.91, 9.407, 5.282], [0.208, 9.126, 10.202], [6.96, 10.434, 7.462], [4.037, 5.606, 10.587], [5.672, 6.67, 7.746], [6.789, 10.482, 5.841], [5.194, 10.15, 5.601], [2.472, 9.976, 9.794], [3.277, 3.172, 12.545], [5.534, 3.272, 6.508], [7.933, 6.072, 11.903], [0.074, 8.82, 5.806], [6.182, 8.06, 8.442], [6.534, 6.389, 6.415], [7.602, 4.289, 5.23], [2.514, 9.981, 5.899], [3.943, 3.288, 6.152], [5.038, 10.11, 10.03], [9.007, 8.393, 6.008], [5.235, 9.938, 11.663], [3.984, 0.674, 7.757], [2.973, 6.073, 6.32], [8.116, 2.613, 7.133], [3.692, 1.853, 5.397], [9.316, 10.195, 12.105], [1.813, 4.582, 9.434], [9.042, 3.619, 7.981], [3.614, 4.779, 5.498], [7.008, 1.477, 5.197], [5.199, 3.322, 10.366], [8.846, 6.849, 5.455], [1.852, 5.651, 11.979], [4.652, 0.848, 12.219], [8.65, 8.45, 7.606], [5.913, 5.393, 8.714], [3.766, 0.417, 9.368], [6.824, 9.733, 12.036], [9.265, 3.595, 11.124], [4.358, 2.403, 11.546], [5.445, 4.904, 10.191], [9.234, 5.217, 11.424], [5.682, 2.976, 12.673], [7.038, 2.917, 5.967], [7.974, 9.671, 9.78], [1.665, 5.462, 7.071], [2.778, 5.63, 14.521], [0.449, 5.94, 23.797], [10.015, 2.235, 15.215], [5.238, 0.496, 19.153], [8.09, 7.681, 21.788], [5.369, 0.686, 21.983], [9.644, 9.6, 20.139], [8.134, 2.43, 23.742], [4.276, 9.392, 20.092], [0.444, 2.44, 23.802], [6.352, 1.158, 15.733], [10.248, 7.706, 19.449], [0.529, 0.714, 19.818], [8.686, 4.109, 19.568], [0.442, 9.443, 23.803], [6.842, 4.181, 23.37], [8.195, 10.013, 18.202], [4.188, 5.996, 20.172], [1.46, 6.753, 18.885], [3.826, 2.703, 15.243], [2.886, 8.739, 15.982], [8.09, 4.179, 21.784], [8.134, 9.426, 23.748], [5.369, 4.186, 21.98], [1.592, 7.691, 23.374], [0.119, 0.688, 21.986], [3.169, 7.716, 19.624], [2.84, 7.697, 21.787], [3.625, 0.168, 17.695], [8.034, 0.396, 16.364], [8.089, 0.678, 21.79], [5.369, 7.689, 21.982], [7.168, 0.732, 19.345], [3.32, 2.316, 17.166], [0.117, 7.691, 21.987], [4.254, 2.436, 22.269], [6.84, 7.681, 23.372], [5.397, 1.857, 17.384], [8.849, 8.334, 14.593], [1.59, 0.691, 23.377], [8.139, 5.925, 23.743], [9.505, 2.435, 22.271], [4.645, 8.686, 12.483], [5.693, 2.434, 23.797], [2.885, 9.442, 23.747], [3.811, 4.234, 17.84], [9.021, 8.157, 18.056], [4.841, 8.579, 16.601], [1.786, 9.973, 17.09], [0.135, 2.409, 17.107], [3.881, 7.266, 17.849], [1.677, 1.856, 18.617], [4.904, 4.229, 19.486], [2.84, 4.189, 21.784], [2.89, 5.941, 23.738], [2.887, 2.444, 23.745], [9.507, 5.935, 22.27], [1.499, 9.321, 19.089], [6.174, 9.444, 17.872], [9.331, 3.81, 17.693], [9.503, 9.438, 22.274], [6.838, 0.681, 23.374], [5.51, 9.963, 15.16], [5.696, 5.934, 23.794], [4.257, 5.938, 22.265], [4.508, 2.324, 20.004], [0.119, 4.186, 21.986], [9.737, 2.368, 20.116], [9.463, 5.9, 20.066], [1.594, 4.188, 23.372], [4.252, 9.438, 22.272], [5.692, 9.434, 23.8], [2.84, 0.695, 21.79], [8.922, 4.765, 15.263], [0.787, 7.308, 13.768], [7.408, 1.104, 13.858], [1.585, 3.707, 16.595], [7.54, 6.024, 13.474], [8.26, 3.074, 12.334], [0.661, 0.631, 11.114], [9.507, 0.231, 14.334], [1.639, 2.611, 14.154], [2.602, 9.148, 13.656], [0.422, 9.305, 15.554], [6.806, 3.29, 14.834], [4.634, 4.28, 14.115], [6.805, 4.341, 19.122], [6.666, 8.124, 13.878], [10.139, 0.502, 17.952], [1.79, 1.196, 16.083], [2.182, 5.829, 16.906], [5.571, 7.202, 15.426]]}, "structure_after_r2SCAN": {"cell_angstrom": [10.5, 10.5, 29.0], "elements": "O O Si O O Si O O O O Si Si O Si O O Si Si Si O Si O O O Si Si O O O O Si Si O O O O Si O O O O O Si O Si Si O Si O O O O Si O O O O O O O O Si O Si Si Si O O Si O O O O O Hf O O O O O O Hf Hf Hf Hf O Hf Hf O O O O O O O Hf O Hf O O O O O O Hf O Hf Hf O O Hf O Hf O O O O O Hf Hf Hf O O Hf O O O Hf O O O Hf Hf O O Hf O O O O Hf Hf O O Sr O O O O O Y Y Y Sr O O Y O Y O O Y O", "tags": "1001110011011110011100101001010001101000000101000011000101100111111101012112212121111221111122222121122112221122212211111111222211122122121122221111111111111111111", "positions_angstrom": [[0.137, 2.702, 11.174], [4.109, 6.675, 7.326], [1.584, 4.051, 7.849], [8.23, 7.657, 11.52], [6.638, 5.489, 11.136], [2.465, 5.677, 10.432], [2.352, 7.379, 5.573], [8.678, 5.124, 7.466], [3.39, 1.687, 10.26], [8.72, 3.416, 9.555], [1.629, 8.667, 6.294], [7.173, 2.589, 13.262], [2.179, 7.213, 10.025], [1.574, 8.594, 9.495], [0.501, 4.483, 13.834], [1.655, 8.47, 7.92], [7.398, 9.168, 8.382], [1.477, 5.693, 13.459], [8.293, 9.28, 11.269], [1.19, 0.611, 13.11], [3.836, 0.393, 6.151], [2.869, 3.189, 7.381], [0.172, 6.526, 15.97], [0.127, 3.354, 7.685], [10.394, 7.748, 14.952], [7.943, 5.652, 6.102], [7.91, 9.407, 5.282], [0.256, 9.106, 10.189], [6.96, 10.434, 7.462], [4.075, 5.593, 10.581], [5.672, 6.67, 7.746], [6.789, 10.482, 5.841], [5.194, 10.15, 5.601], [2.546, 9.925, 9.799], [3.346, 3.172, 12.494], [5.534, 3.272, 6.508], [8.002, 6.044, 11.826], [0.074, 8.82, 5.806], [6.182, 8.06, 8.442], [6.534, 6.389, 6.415], [7.602, 4.289, 5.23], [2.514, 9.981, 5.899], [3.943, 3.288, 6.152], [5.119, 10.138, 9.985], [9.007, 8.393, 6.008], [5.293, 9.924, 11.616], [3.984, 0.674, 7.757], [2.973, 6.073, 6.32], [8.116, 2.613, 7.133], [3.692, 1.853, 5.397], [9.365, 10.191, 12.038], [1.841, 4.559, 9.414], [9.042, 3.619, 7.981], [3.614, 4.779, 5.498], [7.008, 1.477, 5.197], [5.218, 3.297, 10.303], [8.846, 6.849, 5.455], [1.866, 5.568, 11.911], [4.684, 0.818, 12.189], [8.65, 8.45, 7.606], [5.913, 5.393, 8.714], [3.809, 0.398, 9.361], [6.876, 9.714, 11.998], [9.329, 3.597, 11.074], [4.406, 2.384, 11.508], [5.473, 4.883, 10.181], [9.309, 5.226, 11.311], [5.756, 2.944, 12.588], [7.038, 2.917, 5.967], [8.011, 9.696, 9.749], [1.665, 5.462, 7.071], [2.816, 5.523, 14.429], [0.477, 5.71, 23.558], [10.08, 2.141, 15.105], [5.32, 0.29, 18.969], [8.117, 7.451, 21.55], [5.397, 0.456, 21.745], [9.678, 9.388, 19.904], [8.161, 2.2, 23.504], [4.328, 9.169, 19.876], [0.472, 2.21, 23.564], [6.422, 1.033, 15.575], [10.283, 7.491, 19.225], [0.604, 0.495, 19.624], [8.731, 3.899, 19.368], [0.47, 9.213, 23.565], [6.869, 3.951, 23.131], [8.267, 9.82, 18.019], [4.24, 5.786, 19.945], [1.506, 6.549, 18.696], [3.912, 2.587, 15.116], [2.959, 8.611, 15.792], [8.117, 3.949, 21.546], [8.161, 9.196, 23.51], [5.396, 3.956, 21.741], [1.619, 7.461, 23.136], [0.146, 0.458, 21.748], [3.214, 7.504, 19.416], [2.867, 7.467, 21.549], [3.719, -0.022, 17.519], [8.094, 0.27, 16.21], [8.117, 0.448, 21.552], [5.396, 7.459, 21.743], [7.248, 0.582, 19.121], [3.4, 2.147, 17.017], [0.144, 7.461, 21.749], [4.281, 2.207, 22.03], [6.868, 7.452, 23.134], [5.472, 1.677, 17.228], [8.915, 8.269, 14.467], [1.617, 0.461, 23.139], [8.166, 5.695, 23.504], [9.532, 2.205, 22.033], [4.696, 8.638, 12.364], [5.72, 2.204, 23.558], [2.912, 9.212, 23.509], [3.89, 4.063, 17.658], [9.06, 7.943, 17.835], [4.893, 8.402, 16.43], [1.864, 9.833, 16.922], [0.203, 2.257, 16.98], [3.93, 7.074, 17.638], [1.764, 1.636, 18.45], [4.976, 4.025, 19.293], [2.868, 3.959, 21.545], [2.918, 5.711, 23.5], [2.915, 2.214, 23.507], [9.534, 5.705, 22.032], [1.556, 9.113, 18.895], [6.258, 9.223, 17.718], [9.42, 3.687, 17.516], [9.53, 9.208, 22.036], [6.866, 0.451, 23.136], [5.624, 9.809, 15.022], [5.724, 5.705, 23.555], [4.284, 5.708, 22.027], [4.555, 2.116, 19.788], [0.146, 3.956, 21.747], [9.798, 2.155, 19.876], [9.506, 5.689, 19.842], [1.622, 3.958, 23.134], [4.28, 9.208, 22.034], [5.719, 9.204, 23.562], [2.867, 0.465, 21.552], [8.986, 4.678, 15.182], [0.846, 7.239, 13.639], [7.481, 1.078, 13.737], [1.656, 3.538, 16.452], [7.664, 5.976, 13.4], [8.345, 3.109, 12.306], [0.712, 0.635, 11.039], [9.579, 0.16, 14.239], [1.715, 2.565, 14.074], [2.65, 9.128, 13.502], [0.498, 9.213, 15.402], [6.864, 3.245, 14.759], [4.715, 4.243, 14.073], [6.863, 4.131, 18.893], [6.73, 8.041, 13.757], [10.228, 0.309, 17.749], [1.874, 1.054, 15.92], [2.244, 5.657, 16.749], [5.57, 7.03, 15.216]]}, "run_times": ["melt and quench of 2 cells with the learned potential PET-MAD, 64 runs (163 atoms): 2,223 to 6,086 s each on 4 vCPUs (AMD EPYC, Intel Xeon).", "r²SCAN relaxation, 128 runs (163 atoms): 107 to 1,267 s each on 16 vCPUs (AMD EPYC, Intel Xeon).", "HSE06 single point, 4 runs (163 atoms): 440 to 743 s each on 16 vCPUs (AMD EPYC)."]}